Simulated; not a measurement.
{"title": "GaCH₃* → Ga* + CH₃*, bridging the two atoms of one dimer (Ge and Ge) on Si(001)-2×1, with its top layer of Ge", "sort": "decomposition of an adsorbed fragment", "process": "epitaxy on Si from the vapour, or its doping, pretreatment or contamination", "equation": "GaCH₃* → Ga* + CH₃*", "surface": "Si(001)-2×1, with its top layer of Ge: rows of dimers, eight to a cell. It is clean but for the reacting site. The site is the two atoms of one dimer (Ge and Ge), which the group bridges. In the equation, * marks a group on the surface.", "series": [{"series": "decomposition of an adsorbed fragment, as the reaction changes (crystal: Si; face: (001)-2×1; cover of the other sites: none; top layers: with its top layer of Ge; bridging the two atoms of one dimer (Ge and Ge))", "what_changes": "the reaction", "here": "GaCH₃* → Ga* + CH₃*"}, {"series": "decomposition of an adsorbed fragment, as the top layers change (reaction: GaCH₃* → Ga* + CH₃*; crystal: Si; face: (001)-2×1; cover of the other sites: none; site: the two atoms of one dimer, bridged)", "what_changes": "the top layers", "here": "with its top layer of Ge, bridging the two atoms of one dimer (Ge and Ge)"}, {"series": "decomposition of an adsorbed fragment, as the site changes (reaction: GaCH₃* → Ga* + CH₃*; crystal: Si; face: (001)-2×1; cover of the other sites: none; top layers: with its top layer of Ge)", "what_changes": "the site", "here": "bridging the two atoms of one dimer (Ge and Ge)"}], "method": {"slab": "The slab has 7 atomic layers, and was built at the bulk's r²SCAN+rVV10 lattice constants. Its lowest two layers are held, as is the underside's ending of H. The top's reconstruction and cover were chosen, and weren't tested against others. For this record DFT relaxed all but the 64 held atoms of the slab's 149 (GaGe₁₆Si₉₆CH₃₅), in a periodic cell of 15.37 by 15.37 Å at 90° (2.36 nm²) that is 25 Å high.", "dft": "Plane-wave PAW DFT in our DFT code, with a cutoff of 510 eV (around which the plane waves fade out), the single k-point (0.25, 0.25), Gaussian smearing of 0.02 eV and a dipole correction. Structures were converged on r²SCAN+rVV10's own forces, to 0.03 eV/Å unless a doubt says otherwise, by our optimiser, in which a learned potential only chooses the next point. Each energy is then a single point with a search for lower electronic states, magnetic ones included. The values in HSE06-D3(BJ), rev-vdW-DF2 and RPBE are such single points on r²SCAN+rVV10's structures, and not those methods' own minima or saddles. RPBE has no dispersion term, so can put a state that dispersion binds, as it does a large adsorbed molecule, far too high.", "search": "Paths were searched with the potential PET-MAD (PET-MAD-S 1.6, learned from r²SCAN without spin), with D3(BJ) added. From 4 choices of reacting atoms it relaxed 129 poses with the bonds half made, tried to climb from 19 of them to saddles, and drove the bonds from 10 other starts, and found 11 paths, repeats included. 3 of the lowest paths were then tried in DFT. The record gives one that runs downhill from the gas if there is one, and otherwise the lowest, preferring those without side reactions. Each saddle has a negative curvature in DFT, and was followed down on both sides. A lower path, or another reaction altogether, may exist.", "zero_point_terms": "They are harmonic, from the vibrations of 11 atoms at and around the reacting bonds, with all the others held. Each is for r²SCAN+rVV10's own states, and needn't suit a method whose value is between others.", "warnings": "The optimiser's points go through the program's interface for dynamics, which can warn of a trajectory's energy whenever the search jumps to an unrelated structure. A real change of electronic state at a given structure shows against its single point, and is then listed as a doubt."}, "known_errors": ["This sort of step missed our check against measurements. Against a barrier that we estimated from the measured lifetime of SiH₃ on Si(001) and an assumed prefactor, with zero-point terms added and the lowest of our mechanisms, r²SCAN+rVV10 was 0.34 eV too low (36% of its size). On the same structures the error was 0.34 eV (37%) in HSE06-D3(BJ), 0.53 eV (56%) in rev-vdW-DF2, 0.40 eV (43%) in RPBE.", "In 94 random steps of this kind, a second search with two to four times the tries found a path more than 0.1 eV lower, or one with no barrier, in 6, where barriers averaged 1.0 eV. Six slower ones hadn't ended, and neither search can find a mechanism that wasn't among its routes.", "On our structures, mostly of non-metals, VASP's single points repeated 133 of r²SCAN+rVV10's barriers to 0.008 eV on average (1% of their mean size), and 159 reaction energies to 0.012 eV (1%). A finer k-mesh moved such values by under 0.01 eV on average (under 1%), and by 0.17 eV at most.", "Energies are electronic ones, extrapolated to no smearing, with no zero-point, thermal or entropy terms and no spin–orbit coupling. They hold for this slab and coverage, and the slab's size wasn't varied for this case."], "doubts": ["Some of these results are doubtful; see the notes after them."], "reacting_bonds": {"site_and_mechanism": "the group's CH₃ moves to a surface Ge atom that is two bonds from its site", "bonds_to_form": ["C146–Ge7"], "bonds_to_break": ["Ga145–C146"]}, "outcome": "One saddle was found on the path.", "values": [{"quantity": "barrier", "definition": "The energy of the saddle less that of the path's start.", "eV": {"r²SCAN+rVV10": 0.95, "HSE06-D3(BJ)": 1.02, "rev-vdW-DF2": 0.81, "RPBE": 0.88}, "agreement": "The slab's 3 methods with dispersion span 0.21 eV, or 22% of r²SCAN+rVV10's value.", "zero_point_term_to_add_eV": {"r²SCAN+rVV10": -0.04}}, {"quantity": "reverse barrier", "definition": "The energy of the saddle less that of the path's end.", "eV": {"r²SCAN+rVV10": 1.61, "HSE06-D3(BJ)": 1.7, "rev-vdW-DF2": 1.52, "RPBE": 1.53}, "agreement": "The slab's 3 methods with dispersion span 0.18 eV, or 11% of r²SCAN+rVV10's value.", "zero_point_term_to_add_eV": {"r²SCAN+rVV10": -0.07}}, {"quantity": "reaction energy", "definition": "The energy of the path's end less that of the surface before the step. It's negative where the step releases energy. The product is the minimum in which this path ends, and may not be the lowest.", "eV": {"r²SCAN+rVV10": -0.95, "HSE06-D3(BJ)": -0.94, "rev-vdW-DF2": -0.97, "RPBE": -0.77}, "agreement": "The slab's 3 methods with dispersion agree on the sign, and span 0.03 eV, or 3% of r²SCAN+rVV10's value. RPBE, without dispersion, has the same sign as r²SCAN+rVV10.", "zero_point_term_to_add_eV": {"r²SCAN+rVV10": 0.03}}], "rate_constants": {"about": "log₁₀ of rates in s⁻¹ over one saddle at one site, by harmonic transition-state theory. Each takes its method's energies, and r²SCAN+rVV10's quantum vibrations of the atoms that the zero-point terms cover, with those under 50 cm⁻¹ raised to that. The spread is that of the methods with dispersion. It isn't the whole error, since tunnelling, other paths, anharmonic motion and the other atoms' entropy are left out. None is given where a barrier is too low for the theory, or from a molecule that the method binds by under 3kT. They haven't been checked against measurements, and aren't rates of growth or etching.", "tables": [{"of": "From the path's start over the saddle.", "rates": [{"celsius": 400, "log10_per_second": {"r²SCAN+rVV10": 5.8, "HSE06-D3(BJ)": 5.2, "rev-vdW-DF2": 6.8, "RPBE": 6.3}, "spread_in_decades": 1.6}, {"celsius": 600, "log10_per_second": {"r²SCAN+rVV10": 7.4, "HSE06-D3(BJ)": 7.0, "rev-vdW-DF2": 8.2, "RPBE": 7.8}, "spread_in_decades": 1.2}, {"celsius": 800, "log10_per_second": {"r²SCAN+rVV10": 8.4, "HSE06-D3(BJ)": 8.0, "rev-vdW-DF2": 9.0, "RPBE": 8.7}, "spread_in_decades": 1.0}, {"celsius": 1000, "log10_per_second": {"r²SCAN+rVV10": 9.1, "HSE06-D3(BJ)": 8.8, "rev-vdW-DF2": 9.6, "RPBE": 9.3}, "spread_in_decades": 0.8}]}, {"of": "Backwards from the path's end over the saddle.", "rates": [{"celsius": 400, "log10_per_second": {"r²SCAN+rVV10": 1.4, "HSE06-D3(BJ)": 0.7, "rev-vdW-DF2": 2.0, "RPBE": 2.0}, "spread_in_decades": 1.3}, {"celsius": 600, "log10_per_second": {"r²SCAN+rVV10": 4.1, "HSE06-D3(BJ)": 3.6, "rev-vdW-DF2": 4.6, "RPBE": 4.5}, "spread_in_decades": 1.0}, {"celsius": 800, "log10_per_second": {"r²SCAN+rVV10": 5.8, "HSE06-D3(BJ)": 5.4, "rev-vdW-DF2": 6.2, "RPBE": 6.1}, "spread_in_decades": 0.8}, {"celsius": 1000, "log10_per_second": {"r²SCAN+rVV10": 6.9, "HSE06-D3(BJ)": 6.6, "rev-vdW-DF2": 7.3, "RPBE": 7.3}, "spread_in_decades": 0.7}]}]}, "notes": ["A separate search over sites and conformers found no product of this equation alone that lies more than 0.05 eV below this path's."], "states": {"about": "All of these are r²SCAN+rVV10's, unless a key names another method. An atom's number is its place in the cell, and a bonded neighbour is any atom within about 1.3 times the sum of the covalent radii, which at a saddle can be a mere contact. Energies count from the surface before the step, with any arriving gas far away. An imaginary wavenumber is from DFT's curvature along a direction that the optimiser's model gave, so its size is a lower limit. Stiff vibrations are the harmonic ones above 1300 cm⁻¹, of the atoms around the reacting bonds alone. Bader's charges are left out where their basins were doubtful, and on a slab with covalent bonds between like atoms, where their signs can mislead. Löwdin's are on another scale, and are too positive by the electrons that their orbitals miss, as their mean shows. A slab's gap and edges are those of the whole thin slab at its k-points, surface states and underside included, so they aren't the material's own. Those points omit Γ, so they can overstate even the slab's gap, and serve only to compare states. The dipole is the whole cell's, and is positive where its positive end is on top.", "in_order": [{"state": "the surface before the step", "is": "a minimum", "energy_eV": 0.0, "lengths_Å": {"C146–Ge7": 5.96, "Ga145–C146": 1.94}, "stiff_vibrations_per_cm": [1439, 1443, 3035, 3121, 3144], "bonded_neighbours_Å": {"Ge7": "Si23 2.37, Si19 2.37, Ge8 2.51", "Ga145": "C146 1.94, Ge12 2.35, Ge11 2.48", "C146": "H148 1.09, H149 1.09, H147 1.09, Ga145 1.94"}, "loewdin_charges_e": {"Ge7": 0.17, "Ga145": 0.52, "C146": -0.74, "mean of all atoms": 0.04}, "gap_eV": {"r²SCAN+rVV10": 0.68, "HSE06-D3(BJ)": 1.01}, "band_edges_from_the_vacuum_eV": {"r²SCAN+rVV10": {"highest_filled": -4.86, "lowest_empty": -4.17}, "HSE06-D3(BJ)": {"highest_filled": -4.94, "lowest_empty": -3.93}}, "dipole_e_Å": 0.29}, {"state": "the path's start", "is": "a minimum", "energy_eV": -0.29, "lengths_Å": {"C146–Ge7": 6.01, "Ga145–C146": 1.96}, "stiff_vibrations_per_cm": [1425, 1432, 3015, 3100, 3134], "bonded_neighbours_Å": {"Ge7": "Si23 2.35, Si19 2.36, Ge8 2.48", "Ga145": "C146 1.96, Ge12 2.45, Ge8 2.57, Si24 2.91", "C146": "H147 1.09, H148 1.09, H149 1.09, Ga145 1.96"}, "loewdin_charges_e": {"Ge7": 0.2, "Ga145": 0.45, "C146": -0.73, "mean of all atoms": 0.04}, "gap_eV": {"r²SCAN+rVV10": 0.83, "HSE06-D3(BJ)": 1.2}, "dipole_e_Å": 0.15, "other_bonds_since_the_reactants": "Ge8–Ga145, Ge11–Ge12 and Si24–Ga145 formed, and Ge11–Ga145 parted"}, {"state": "the saddle", "is": "a saddle", "energy_eV": 0.66, "lengths_Å": {"C146–Ge7": 2.54, "Ga145–C146": 2.16}, "angles_deg": {"Ga145–C146–Ge7": 75}, "imaginary_wavenumber_per_cm": 212, "stiff_vibrations_per_cm": [1408, 1417, 2921, 3025, 3136], "bonded_neighbours_Å": {"Ge7": "Si23 2.39, Si19 2.43, Ge8 2.56, Ga145 2.88", "Ga145": "C146 2.16, Ge8 2.52, Ge12 2.68, Ge7 2.88", "C146": "H147 1.09, H149 1.10, H148 1.10, Ga145 2.16"}, "loewdin_charges_e": {"Ge7": 0.23, "Ga145": 0.28, "C146": -0.71, "mean of all atoms": 0.04}, "gap_eV": {"r²SCAN+rVV10": 0.89, "HSE06-D3(BJ)": 1.25}, "dipole_e_Å": 0.2, "other_bonds_since_the_reactants": "Ge8–Ga145 and Ge11–Ge12 formed, and Ge11–Ga145 parted"}, {"state": "the path's end", "is": "a minimum", "energy_eV": -0.95, "lengths_Å": {"C146–Ge7": 1.97, "Ga145–C146": 4.33}, "stiff_vibrations_per_cm": [1446, 1448, 3029, 3118, 3132], "bonded_neighbours_Å": {"Ge7": "C146 1.97, Si23 2.39, Si19 2.39, Ge8 2.54", "Ga145": "Ge8 2.51, Ge12 2.53, Si24 2.83", "C146": "H149 1.09, H147 1.09, H148 1.09, Ge7 1.97"}, "loewdin_charges_e": {"Ge7": 0.27, "Ga145": 0.2, "C146": -0.67, "mean of all atoms": 0.04}, "gap_eV": {"r²SCAN+rVV10": 0.88, "HSE06-D3(BJ)": 1.28}, "dipole_e_Å": 0.14, "other_bonds_since_the_reactants": "Ge8–Ga145, Ge11–Ge12 and Si24–Ga145 formed, and Ge11–Ga145 parted"}]}, "structures": {"about": "Positions in Å of the reacting groups and the atoms that hold them, with the vacuum along +z. The slab is periodic in its plane, so two bonded atoms may be printed a cell apart. The minima and saddles are r²SCAN+rVV10's.", "the path's start": "Ge7 8.51 3.89 14.55; Ge8 10.91 3.95 15.16; Ge12 10.77 7.59 15.02; Si19 7.77 1.78 13.80; Si23 7.74 5.95 13.75; Si24 11.39 5.75 13.58; Ga145 11.90 5.95 16.43; C146 13.55 5.50 17.40; H147 14.05 6.40 17.76; H148 13.30 4.84 18.23; H149 14.22 4.97 16.72", "the saddle": "Ge7 8.59 3.98 14.75; Ge8 11.13 3.84 15.07; Ge12 10.58 7.52 14.91; Si19 7.80 1.86 13.86; Si23 7.75 5.96 13.72; Si24 11.47 5.70 13.61; Ga145 10.12 5.53 16.64; C146 8.27 4.58 17.20; H147 7.59 5.40 17.43; H148 7.64 3.76 16.82; H149 8.69 4.15 18.12", "the path's end": "Ge7 8.23 3.86 14.99; Ge8 10.77 3.88 14.99; Ge12 10.68 7.68 14.83; Si19 7.80 1.84 13.80; Si23 7.75 5.87 13.80; Si24 11.41 5.75 13.59; Ga145 11.42 5.85 16.41; C146 7.60 3.85 16.85; H147 7.90 4.78 17.35; H148 6.51 3.79 16.85; H149 8.01 3.00 17.38"}, "notes_on_the_results": {"doubts": ["As relaxed, the path's start differs from the surface as it was built and described: it has gained 1 Ge–Ga bond and has lost 1 Ge–Ga bond.", "As relaxed, the surface differs from the surface as it was built and described: it has lost 1 Ge–Ge bond."]}, "run_times": ["relaxations with the learned potential PET-MAD and D3(BJ) (149 atoms): 78 s on 8 vCPUs (AMD EPYC).", "r²SCAN+rVV10 relaxation in our DFT code, with the learned potential PET-MAD choosing the steps, 8 runs (149 to 151 atoms): 111 to 587 s each on 16 vCPUs (AMD EPYC, Intel Xeon).", "r²SCAN+rVV10 single point in our DFT code, with a search for lower electronic states, 9 runs (149 atoms): 131 to 542 s each on 16 vCPUs (AMD EPYC, AMD EPYC 9755, Intel Xeon).", "search for the step's paths with the learned potential PET-MAD and D3(BJ) (149 atoms): 3,758 s on 16 vCPUs (AMD EPYC).", "r²SCAN+rVV10 search for saddles and their ends in our DFT code, with the learned potential PET-MAD choosing the steps (149 atoms): 2,454 s on 16 vCPUs (Intel Xeon).", "rev-vdW-DF2 single point in our DFT code, with a search for lower electronic states (149 atoms): 142 s on 16 vCPUs (AMD EPYC).", "RPBE single point in our DFT code, with a search for lower electronic states (149 atoms): 93 s on 16 vCPUs (AMD EPYC).", "HSE06-D3(BJ) single point in our DFT code, with a search for lower electronic states (149 atoms): 25 s on one H100.", "rev-vdW-DF2 single points on 3 structures in our DFT code, with a search for lower electronic states (149 atoms): 240 s on 16 vCPUs (AMD EPYC).", "RPBE single points on 3 structures in our DFT code, with a search for lower electronic states (149 atoms): 225 s on 16 vCPUs (AMD EPYC).", "HSE06-D3(BJ) single points on 3 structures in our DFT code, with a search for lower electronic states (149 atoms): 73 s on one H100.", "r²SCAN+rVV10 force constants by finite differences in our DFT code, 4 runs (149 atoms): 922 to 1,323 s each on 16 vCPUs (AMD EPYC, Intel Xeon).", "search for the lowest product with the learned potential PET-MAD and D3(BJ) (149 atoms): 634 s on 16 vCPUs (AMD EPYC)."]}